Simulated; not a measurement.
{"formula": "CeYb(PO4)2", "space_group": "C2", "property": "magnetic ground state among collinear orders", "method": {"name": "r²SCAN+U (U = 1 eV on Ce)", "program": "dft", "known_error": "On oxides and halides of Ce and uranium we have tested it on only two measured magnets, which are too few to give its error."}, "notes": ["The moments are spins alone, and a site's is that within a sphere whose radius is about 0.4 of its atom's shortest bond.", "The polarisation is averaged over about 0.1 eV.", "r²SCAN binds trivalent Yb too weakly, by about 0.6 eV for each Yb atom beyond its usual error, and divalent YbCl₂ by 0.4, in our tests against measurement. It also puts Yb's filled 4f levels too high, which narrows the gap of a compound of divalent Yb or closes it.", "The electrons with a U may settle in several states, and this is the lowest that a search found in this cell. The moment on Ce is the spin alone, without the orbital moment, which opposes the spin and is usually larger."], "caution": "Some of these results are doubtful; see the notes after them.", "structure": {"cell": {"a": 7.494, "b": 5.036, "c": 7.938, "beta": 91.61}, "sites": [["Ce", "2a", 0, 0, 0], ["Yb", "2b", 0, 0.0149, 0.5], ["P", "4c", 0.1098, 0.4483, 0.2595], ["O", "4c", 0.0534, 0.2597, 0.7452], ["O", "4c", 0.0564, 0.7423, 0.2645], ["O", "4c", 0.2173, 0.3637, 0.417], ["O", "4c", 0.2011, 0.3893, 0.0905]], "relaxed_in": "r²SCAN+U (U = 1 eV on Ce)", "starting_structure": "a calculated one from the Alexandria database"}, "values": {"magnetic_order": "ferrimagnetic", "kind_of_order_is_decided_in_this_method": false, "net_moment_μB_per_formula_unit": 0.0, "site_moments_μB": {"Ce": 0.79, "Yb": -0.79}, "spin_polarisation_at_fermi_level_percent": 100, "whole_band_gap_of_the_insulating_spin_eV": 3.95, "list_of_orders": [{"order": "spins opposed in half of the Ce–Yb pairs at 3.97 Å, half of the Ce–Ce pairs at 4.51 Å, half of the Yb–Yb pairs at 4.51 Å and all of the Ce–Yb pairs at 5.91 Å", "energy_meV_per_magnetic_atom": -66}, {"order": "spins opposed in half of the Ce–Yb pairs at 3.97 Å, half of the Ce–Ce pairs at 4.51 Å, half of the Yb–Yb pairs at 4.51 Å and none of the Ce–Yb pairs at 5.91 Å", "energy_meV_per_magnetic_atom": -66}, {"order": "spins opposed in half of the Ce–Yb pairs at 3.97 Å, none of the Ce–Ce pairs at 4.51 Å, none of the Yb–Yb pairs at 4.51 Å and half of the Ce–Yb pairs at 5.91 Å", "energy_meV_per_magnetic_atom": -43}, {"order": "the ground state's order (spins opposed in all of the Ce–Yb pairs at 3.97 Å, none of the Ce–Ce pairs at 4.51 Å, none of the Yb–Yb pairs at 4.51 Å and all of the Ce–Yb pairs at 5.91 Å) with another filling of the orbitals", "energy_meV_per_magnetic_atom": -38}, {"order": "the ground state's order (spins opposed in all of the Ce–Yb pairs at 3.97 Å, none of the Ce–Ce pairs at 4.51 Å, none of the Yb–Yb pairs at 4.51 Å and all of the Ce–Yb pairs at 5.91 Å)", "energy_meV_per_magnetic_atom": 0}]}, "ground_state": {"method": "r²SCAN+U", "program": "dft", "energy_above_hull_meV_per_atom": 34}, "notes_on_the_results": {"notes": ["Another order lies about as low in the rougher runs, and the net moment is small, so the kind of order isn't decided.", "By their coarse meshes of k-points, the list's energies can be several meV off.", "Spins are opposed in all of the Ce–Yb pairs at 3.97 Å and in none of the Ce–Ce pairs at 4.51 Å.", "This is the lowest state found from 12 collinear starts. The list's distances and energies, per Ce or Yb atom, are from rougher runs with fewer k-points, on the structure relaxed from parallel spins. With the two compared states relaxed and with the full k-points, the lowest of them no longer lies lower. Some spins of a parallel start turned over by themselves, so there is no relaxed parallel state to compare with. The list leaves out further states, from −28 up.", "The ground state's Fermi level lies less than 0.1 eV above a gap of about 0.8 eV, with 1 electron between them for every 12 atoms, and less than 0.1 eV below a gap of about 1.6 eV, with 1 hole between them for every 12 atoms. It is a half-metal, with its gap in the spin of the negative moments.", "Its bands and formation energy have no values with spin–orbit coupling, since the further runs for that didn't find the crystal's magnetic state again.", "The sizes of their spin moments in μB with the coupling, and in brackets without it, are: Ce 0.78 (0.79), Yb 0.69 (0.79), net 0.09 (0.00) per formula unit.", "The crystal comes out as a metal with its U, which suits insulators: a U favours moments, and an order of charges or orbitals that would open a gap can be missed."]}}